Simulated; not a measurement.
{"material": "amorphous SiO₂/largely crystalline HfO₂ with an oxide layer of 75% Ga and 25% Eu", "family": "dipole layers between amorphous silica and largely crystalline hafnia", "design": {"dopant": "Eu", "codopant": "Ga", "share": 75}, "added_cations_1e14_per_cm2": {"Eu": 1.81, "Ga": 5.44}, "method": "Learned potentials made this structure. NEP89 quenched the two films, and PET-MAD relaxed them, and then, with every mass set to 25 u, melted the middle of the stack at 5000 K, held it at 3200 K for 4.5 ps, cooled it to 1400 K in 9 ps and then to 100 K, and relaxed it. r²SCAN in VASP at 420 eV (PAW, Γ point, dipole correction) then relaxed it for up to 12 steps, towards 0.12 eV/Å. Atoms tagged 0 stayed where the potentials put them, and those tagged 2 moved as one body. A threshold shift is the vacuum step of a blank, which is the same stack with a layer of HfO₂, less this stack's. The learned potential is poor for open 4f shells, so it melted Y in place of Eu, and only the DFT relaxation tells the two apart. There Eu is trivalent, with its 4f electrons held in the core, so their levels are left out of the gap. Our DFT code has no PAW file of Eu, Gd or Yb with 4f in the core, so VASP calculated these cells. The undoped ones are our DFT code's.", "check_against_measurements": "This method missed its check: for six elements, differences between mean shifts were 0.32 V off, where 0.25 was allowed and predicting no change gives 0.44. That supports a large change's direction, and not its size. The other quantities are unchecked. No measured shift was compared for Eu. No measured shift was compared for Ga.", "limits": "There is no silicon channel, gate metal or fixed charge, and the layer was put at the interface by hand. The potentials have no explicit long-range electrostatics. PET-MAD's energies favour large dipoles more than r²SCAN's do, so it probably exaggerates differences between layers. The slab's free faces can set its gap. The melt's height is fixed by an assumed volume for each oxide, which the added thickness mostly repeats.", "note": "This is one small glass. Its step scatters from glass to glass by 0.6 to 1.2 V, depending on the layer, so only the mean of many is a prediction. A state's shares are of its weight inside VASP's PAW spheres, and another division would give other shares.", "zero_of_the_shifts": "The blank only adds HfO₂ to HfO₂, which should shift nothing, yet its vacuum step lies 0.26 ± 0.05 V from that of the stack with no layer, for an unknown cause. So the zero of these shifts is unsure by about that much, and those from the blank were mostly more negative than the measured ones. This layer's mean shift is negative from the blank and positive from the stack with no layer, so the calculation doesn't show which way it moves a threshold.", "threshold_shift_of_all_cells_V": {"mean": -0.096, "standard_error": 0.076, "cells": 128, "mean_from_the_stack_with_no_layer": 0.169}, "r2SCAN": {"vacuum_step_hafnia_less_silica_eV": -0.272, "slab_gap_eV": 3.927, "highest_filled_state_shares": {"O": 0.94, "Si": 0.0, "Hf": 0.06, "Ga": 0.0, "Eu": 0.0}, "lowest_empty_state_shares": {"O": 0.36, "Si": 0.05, "Hf": 0.23, "Ga": 0.33, "Eu": 0.04}, "threshold_shift_V": -1.278, "largest_force_left_eV_per_angstrom": 0.238, "dopants": {"Eu": {"effective_coordination_number": 6.19, "oxygen_bond_angstrom": 2.384, "share_of_its_oxygens_on_Si": 0.15, "share_of_its_oxygens_on_Hf": 0.85}, "Ga": {"effective_coordination_number": 4.51, "oxygen_bond_angstrom": 1.899, "share_of_its_oxygens_on_Si": 0.42, "share_of_its_oxygens_on_Hf": 0.71}}, "Si_O_Si_bridges": 40, "oxygens_on_one_Si": 16, "O_O_bonds": 0}, "structure_from_the_learned_potentials": {"cell_angstrom": [10.5, 10.5, 29.0], "elements": "O O Si O O O O O O O Si O O O Si Si O O Si Si O O Si Si O O Si O Si Si O Si Si Si Si Si O Si Si O Si O Si O O O O O Si O O O O O O Si O O O O O O O Si O O Si O O O O O Hf O O Hf O O O O O Hf Hf Hf O Hf O O O O Hf O O O Hf O O Hf Hf O O O O O O O Hf O O O Hf Hf Hf O O O O O O O O Hf O O O Hf Hf Hf O Hf O Hf O O Hf O O O O Hf Hf Hf O O Ga Eu Eu O Ga O O O O O O Ga Ga O Ga O O Ga O O", "tags": "01011101001011010000100101111100011100000000010100001111011111011111100021121221221111222221221111221121121221112112212122112112122221121122122111111111111111111111", "positions_angstrom": [[8.918, 8.432, 8.439], [3.266, 0.103, 12.539], [9.775, 1.052, 7.205], [7.848, 9.998, 10.248], [10.16, 8.545, 10.728], [5.548, 0.379, 11.118], [4.837, 8.443, 8.037], [0.307, 0.011, 13.87], [6.283, 1.078, 8.653], [0.777, 1.049, 6.618], [3.733, 0.992, 15.913], [5.702, 6.305, 5.609], [0.191, 0.714, 11.382], [4.448, 6.591, 9.917], [7.134, 6.383, 6.481], [0.185, 1.359, 12.9], [3.78, 4.45, 5.354], [2.109, 9.531, 5.493], [1.842, 8.138, 6.335], [5.511, 2.351, 8.007], [3.956, 2.12, 14.839], [2.535, 3.349, 7.308], [4.111, 5.93, 6.004], [8.486, 3.478, 10.505], [6.579, 3.515, 7.785], [1.256, 7.67, 12.787], [0.24, 1.682, 10.077], [7.331, 6.788, 13.019], [9.01, 2.537, 14.992], [8.68, 8.619, 10.006], [4.159, 5.885, 7.628], [8.142, 3.76, 7.507], [2.794, 3.078, 8.877], [3.982, 4.675, 13.146], [3.051, 5.872, 10.436], [0.477, 7.303, 11.376], [8.94, 2.442, 6.906], [2.239, 0.499, 6.191], [9.228, 8.556, 6.849], [8.087, 7.658, 6.079], [5.133, 6.892, 8.472], [8.111, 5.044, 6.482], [3.501, 2.99, 6.043], [4.367, 2.756, 9.076], [4.866, 2.257, 6.533], [10.03, 3.007, 10.723], [2.849, 6.98, 5.686], [4.271, 3.276, 12.425], [3.508, 9.333, 8.367], [3.264, 0.193, 7.472], [6.653, 6.576, 8.023], [2.259, 8.384, 7.904], [5.142, 0.307, 16.398], [1.667, 6.766, 10.406], [3.394, 5.746, 12.022], [4.275, 9.9, 11.391], [0.204, 7.961, 6.391], [2.644, 4.491, 9.709], [7.533, 2.157, 10.634], [7.896, 4.675, 11.427], [4.597, 8.465, 12.042], [9.316, 2.061, 13.431], [8.663, 4.085, 9.018], [6.822, 0.764, 10.177], [3.505, 9.716, 9.946], [7.86, 7.327, 10.567], [8.194, 6.249, 11.76], [1.738, 2.038, 9.533], [1.484, 2.265, 13.048], [9.102, 10.183, 6.596], [2.8, 1.732, 5.26], [9.939, 0.973, 8.825], [10.397, 7.981, 23.313], [4.411, 5.984, 17.524], [6.962, 5.077, 17.992], [6.896, 2.733, 23.315], [5.074, 8.181, 19.432], [1.649, 4.026, 23.687], [3.396, 1.258, 21.926], [5.298, 0.184, 19.953], [10.395, 9.232, 21.729], [3.397, 2.732, 23.313], [1.568, 0.391, 18.196], [10.34, 3.671, 19.684], [10.006, 4.489, 17.875], [6.832, 3.788, 19.534], [8.647, 1.587, 23.74], [3.396, 6.508, 21.927], [6.898, 6.508, 21.927], [8.645, 9.276, 23.687], [8.647, 5.395, 22.214], [8.525, 10.438, 19.979], [10.398, 6.51, 21.923], [1.646, 1.585, 23.737], [5.558, 7.605, 13.587], [2.235, 4.682, 17.316], [4.801, 3.09, 19.058], [8.898, 6.182, 18.204], [3.397, 7.982, 23.314], [5.146, 1.586, 23.739], [0.292, 1.922, 18.772], [3.169, 7.635, 14.607], [10.396, 1.259, 21.927], [6.041, 7.535, 15.671], [10.313, 10.377, 17.409], [5.147, 6.836, 23.739], [2.056, 9.265, 13.985], [6.896, 9.231, 21.731], [10.396, 3.983, 21.733], [8.691, 5.165, 20.043], [6.882, 9.257, 19.637], [6.728, 9.369, 15.83], [6.898, 7.98, 23.314], [6.141, 9.485, 14.011], [9.846, 6.247, 11.891], [5.142, 4.026, 23.688], [8.643, 4.028, 23.689], [10.496, 7.249, 17.677], [6.897, 1.258, 21.927], [5.26, 5.358, 20.06], [8.649, 6.835, 23.74], [5.146, 0.145, 22.214], [6.973, 2.263, 18.05], [1.876, 10.323, 20.032], [3.396, 3.982, 21.729], [3.356, 4.766, 19.003], [5.278, 1.264, 18.289], [1.645, 0.146, 22.212], [7.43, 7.523, 18.802], [5.146, 5.396, 22.215], [5.146, 9.276, 23.688], [8.645, 0.147, 22.214], [6.896, 3.981, 21.731], [7.075, 10.222, 17.861], [3.148, 8.566, 19.751], [1.645, 9.276, 23.685], [0.768, 8.626, 15.431], [8.552, 2.617, 19.798], [3.397, 9.23, 21.73], [10.397, 2.732, 23.315], [8.755, 1.121, 18.361], [1.646, 5.396, 22.215], [1.645, 6.835, 23.739], [1.622, 4.566, 20.036], [1.949, 6.292, 13.956], [2.288, 7.1, 16.975], [6.627, 5.219, 15.714], [7.809, 3.573, 15.095], [3.252, 1.96, 13.141], [0.718, 6.022, 15.362], [8.666, 8.867, 15.539], [2.605, 6.79, 19.235], [5.188, 5.471, 13.908], [2.62, 10.463, 15.432], [8.682, 1.139, 15.87], [0.681, 4.386, 16.393], [5.732, 6.564, 18.668], [8.504, 6.213, 16.203], [9.952, 10.202, 15.57], [3.236, 1.457, 17.454], [2.69, 4.668, 14.147], [9.886, 7.397, 15.845], [2.667, 9.138, 17.891], [10.475, 2.978, 15.569]]}, "structure_after_r2SCAN": {"cell_angstrom": [10.5, 10.5, 29.0], "elements": "O O Si O O O O O O O Si O O O Si Si O O Si Si O O Si Si O O Si O Si Si O Si Si Si Si Si O Si Si O Si O Si O O O O O Si O O O O O O Si O O O O O O O Si O O Si O O O O O Hf O O Hf O O O O O Hf Hf Hf O Hf O O O O Hf O O O Hf O O Hf Hf O O O O O O O Hf O O O Hf Hf Hf O O O O O O O O Hf O O O Hf Hf Hf O Hf O Hf O O Hf O O O O Hf Hf Hf O O Ga Eu Eu O Ga O O O O O O Ga Ga O Ga O O Ga O O", "tags": "01011101001011010000100101111100011100000000010100001111011111011111100021121221221111222221221111221121121221112112212122112112122221121122122111111111111111111111", "positions_angstrom": [[8.918, 8.432, 8.439], [3.314, 0.268, 12.397], [9.775, 1.052, 7.205], [7.939, 10.011, 10.231], [10.256, 8.55, 10.701], [5.645, 0.296, 11.086], [4.837, 8.443, 8.037], [0.929, 0.028, 13.829], [6.283, 1.078, 8.653], [0.777, 1.049, 6.618], [4.32, 0.843, 15.727], [5.702, 6.305, 5.609], [0.357, 0.65, 11.335], [4.502, 6.574, 9.938], [7.134, 6.383, 6.481], [0.509, 1.298, 12.84], [3.78, 4.45, 5.354], [2.109, 9.531, 5.493], [1.842, 8.138, 6.335], [5.511, 2.351, 8.007], [4.205, 2.063, 14.729], [2.535, 3.349, 7.308], [4.111, 5.93, 6.004], [8.536, 3.462, 10.504], [6.579, 3.515, 7.785], [1.47, 7.636, 12.714], [0.286, 1.643, 10.063], [7.558, 6.773, 13.07], [9.429, 2.38, 14.985], [8.759, 8.623, 10.016], [4.159, 5.885, 7.628], [8.142, 3.76, 7.507], [2.794, 3.078, 8.877], [4.296, 4.611, 13.067], [3.093, 5.849, 10.421], [0.602, 7.325, 11.353], [8.94, 2.442, 6.906], [2.239, 0.499, 6.191], [9.228, 8.556, 6.849], [8.087, 7.658, 6.079], [5.133, 6.892, 8.472], [8.111, 5.044, 6.482], [3.501, 2.99, 6.043], [4.367, 2.756, 9.076], [4.866, 2.257, 6.533], [10.066, 2.957, 10.701], [2.849, 6.98, 5.686], [4.555, 3.249, 12.277], [3.508, 9.333, 8.367], [3.264, 0.193, 7.472], [6.653, 6.576, 8.023], [2.259, 8.384, 7.904], [5.853, 0.421, 16.136], [1.751, 6.779, 10.337], [3.416, 5.662, 12.021], [4.303, 9.953, 11.369], [0.204, 7.961, 6.391], [2.653, 4.484, 9.701], [7.56, 2.16, 10.624], [8.019, 4.674, 11.446], [4.394, 8.589, 12.281], [9.594, 1.834, 13.431], [8.663, 4.085, 9.018], [6.891, 0.756, 10.154], [3.541, 9.682, 9.944], [7.958, 7.325, 10.597], [8.346, 6.242, 11.778], [1.76, 2.014, 9.486], [1.658, 2.405, 12.801], [9.102, 10.183, 6.596], [2.8, 1.732, 5.26], [9.939, 0.973, 8.825], [11.068, 7.726, 23.139], [5.181, 5.692, 17.306], [7.656, 4.836, 17.879], [7.568, 2.478, 23.141], [5.728, 7.961, 19.233], [2.321, 3.772, 23.513], [4.068, 1.003, 21.752], [5.908, -0.059, 19.791], [11.066, 8.978, 21.555], [4.068, 2.477, 23.139], [2.171, 0.18, 18.109], [11.007, 3.506, 19.503], [10.67, 4.34, 17.699], [7.494, 3.563, 19.391], [9.318, 1.333, 23.566], [4.068, 6.254, 21.754], [7.569, 6.253, 21.753], [9.316, 9.022, 23.513], [9.318, 5.141, 22.041], [9.156, 10.22, 19.803], [11.069, 6.256, 21.75], [2.317, 1.331, 23.564], [5.757, 7.626, 13.642], [2.851, 4.528, 17.111], [5.4, 2.885, 18.842], [9.52, 5.982, 18.047], [4.068, 7.727, 23.141], [5.818, 1.331, 23.565], [0.952, 1.751, 18.606], [3.603, 7.409, 14.434], [11.068, 1.004, 21.753], [6.401, 7.623, 15.581], [10.92, 10.168, 17.315], [5.819, 6.581, 23.565], [2.605, 9.138, 13.746], [7.567, 8.977, 21.557], [11.067, 3.728, 21.559], [9.379, 4.955, 19.886], [7.515, 9.048, 19.465], [7.301, 9.383, 15.609], [7.569, 7.726, 23.14], [6.574, 9.429, 13.81], [9.993, 6.248, 11.861], [5.814, 3.772, 23.514], [9.315, 3.773, 23.515], [11.065, 7.11, 17.501], [7.568, 1.004, 21.754], [5.907, 5.111, 19.901], [9.32, 6.581, 23.566], [5.818, -0.109, 22.04], [7.594, 2.003, 18.012], [2.527, 10.1, 19.908], [4.068, 3.727, 21.556], [3.999, 4.568, 18.768], [5.871, 1.073, 18.147], [2.317, -0.108, 22.038], [8.1, 7.293, 18.754], [5.818, 5.142, 22.041], [5.817, 9.021, 23.514], [9.317, -0.108, 22.04], [7.568, 3.726, 21.558], [7.614, 9.977, 17.682], [3.831, 8.364, 19.579], [2.316, 9.022, 23.512], [1.328, 8.53, 15.282], [9.243, 2.436, 19.633], [4.068, 8.976, 21.556], [11.068, 2.477, 23.141], [9.396, 0.929, 18.246], [2.317, 5.142, 22.041], [2.317, 6.581, 23.566], [2.295, 4.389, 19.847], [2.301, 6.152, 13.739], [2.833, 6.97, 16.762], [7.043, 5.163, 15.604], [8.217, 3.394, 15.132], [3.406, 2.061, 13.076], [1.122, 5.877, 15.163], [9.2, 8.787, 15.291], [3.348, 6.584, 19.016], [5.511, 5.447, 13.717], [3.499, 10.085, 15.184], [9.222, 0.973, 15.89], [1.299, 4.221, 16.161], [6.409, 6.333, 18.547], [8.964, 6.173, 16.092], [10.558, 10.059, 15.474], [3.805, 1.182, 17.291], [3.073, 4.517, 14.142], [10.394, 7.298, 15.684], [3.295, 8.966, 17.754], [10.937, 2.839, 15.411]]}, "run_times": ["melt and quench of 2 cells with the learned potential PET-MAD, 64 runs (164 atoms): 3,142 to 5,667 s each on 4 vCPUs (AMD EPYC).", "r²SCAN relaxation in VASP, 128 runs (164 atoms): 1,102 to 7,473 s each on 16 vCPUs (AMD EPYC, Intel Xeon).", "HSE06 single point in VASP, 4 runs (164 atoms): 1,458 to 1,995 s each on 16 vCPUs (AMD EPYC, Intel Xeon)."]}